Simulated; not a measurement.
{"material": "amorphous Fe₆₈B₃₂", "nominal_atomic_percent": {"B": 32.0, "Fe": 68.0}, "how_its_cells_were_made": "The learned potential PET-OMat-S 1.0 cooled 4 melts of about 100 atoms (starting temperature 2300 to 2600 K) at 63 to 70 K/ps, with its pressure corrected to DFT's, to 45% of their starting temperature, and then to 300 K in a few ps. VASP, in r²SCAN at one k-point, with collinear spin from a ferromagnetic start, then relaxed each glass's atoms and volume at 0 K. So fast a quench leaves more disorder than a real glass has, and the composition may really crystallise or unmix.", "cell": "Number 3 of 4. One cell's values scatter about the glass's.", "atoms_in_the_cell": {"B": 32, "Fe": 68}, "structure": {"method": "A learned potential's quench, relaxed in r²SCAN by VASP.", "cubic_cell_side_angstrom": 9.897, "positions_angstrom": {"B": [[4.32, 4.44, 4.15], [9.18, 7.11, 8.45], [0.13, 9.7, 3.97], [6.24, 9.29, 6.29], [2.47, 5.77, 9.06], [5.65, 2.76, 1.74], [9.86, 0.92, 7.54], [6.24, 2.8, 5.74], [3.8, 5.54, 0.53], [5.61, 8.91, 2.15], [6.16, 5.8, 7.47], [0.96, 0.72, 8.92], [7.01, 5.24, 3.49], [4.5, 2.35, 8.32], [1.28, 6.79, 2.86], [3.32, 8.73, 6.24], [7.71, 2.21, 6.54], [1.48, 1.97, 5.03], [1.58, 2.19, 1.14], [0.69, 3.46, 5.71], [2.45, 0.59, 1.45], [7.64, 5.31, 6.65], [8.73, 3.73, 9.34], [5.97, 7.13, 8.56], [7.45, 1.8, 1.3], [8.78, 4.87, 3.42], [5.73, 8.01, 0.42], [3.11, 1.6, 4.41], [7.11, 9.32, 3.07], [3.0, 3.25, 8.32], [9.36, 6.5, 3.05], [1.7, 3.43, 2.41]], "Fe": [[5.87, 4.82, 5.61], [8.17, 3.84, 5.22], [0.3, 5.21, 9.37], [3.01, 7.54, 4.14], [7.0, 3.61, 0.41], [4.98, 2.55, 4.06], [8.55, 1.02, 3.04], [1.36, 1.35, 3.08], [3.76, 9.88, 3.06], [0.53, 5.09, 2.02], [4.38, 0.34, 5.45], [4.18, 5.12, 7.96], [4.93, 7.5, 6.52], [5.94, 1.38, 7.22], [1.92, 9.79, 5.08], [5.74, 1.51, 9.8], [2.86, 1.51, 9.52], [1.27, 7.27, 8.5], [4.13, 0.09, 7.97], [2.27, 4.08, 0.42], [9.41, 2.96, 1.34], [5.65, 8.62, 4.32], [0.11, 0.52, 1.04], [0.46, 7.74, 4.5], [9.25, 9.18, 8.93], [1.8, 4.62, 7.31], [3.89, 7.5, 9.05], [6.83, 7.23, 2.33], [1.98, 9.04, 0.01], [0.03, 3.17, 3.74], [0.71, 2.73, 9.11], [3.43, 5.5, 5.6], [2.49, 3.52, 4.35], [9.77, 8.46, 6.65], [8.08, 8.89, 4.87], [7.47, 7.53, 7.06], [8.13, 5.38, 1.41], [6.89, 1.04, 4.86], [9.84, 7.39, 0.8], [1.59, 8.84, 2.47], [4.31, 7.29, 1.85], [5.93, 0.99, 2.56], [7.36, 3.23, 2.93], [2.06, 7.2, 6.33], [1.73, 2.01, 7.04], [4.57, 3.62, 0.1], [9.66, 5.92, 6.73], [5.36, 4.72, 2.28], [7.9, 5.49, 8.66], [5.81, 5.8, 0.19], [9.49, 1.37, 5.48], [8.95, 8.48, 2.65], [3.59, 2.32, 2.05], [4.11, 2.99, 6.33], [7.35, 9.61, 0.97], [9.21, 3.51, 7.34], [4.35, 9.66, 0.66], [5.2, 6.34, 3.99], [2.15, 6.74, 0.97], [8.1, 6.45, 4.81], [6.47, 3.64, 7.88], [2.96, 5.26, 2.77], [0.92, 5.43, 4.6], [8.19, 1.61, 9.09], [8.01, 0.21, 7.01], [7.68, 7.5, 9.84], [1.86, 9.46, 7.51], [6.28, 9.19, 8.58]]}}, "density": {"method": "The volume that VASP's r²SCAN gave after the learned potential's quench.", "known_error": "Against 31 measured amorphous metals it was 3% high on average, and its root-mean-square error in a change was 9%.", "g_per_cm3": 7.1}}